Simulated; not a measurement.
{"material": "amorphous Si₃₁Ge₇Te₆₂", "family": "selector and phase-change alloys", "design": {"base": "Te", "second": "Si", "second_percent": 31, "third": "Ge", "third_percent": 7, "fourth": null, "fourth_percent": 0}, "nominal_atomic_percent": {"Ge": 7.0, "Si": 31.0, "Te": 62.0}, "method": "One cell of this glass, which learned potentials quenched from the melt and DFT then relaxed. One cell's values scatter about the glass's. The melts were cooled under a load, which was chosen to bring six trial glasses near their measured densities. So fast a quench leaves more disorder than a real glass has, and the composition may really crystallise or unmix. VASP then calculated the cells in r²SCAN+rVV10 at one k-point, without spin. A cell counts as relaxed if no force is over 0.15 eV/Å. A learned potential proposes how the ions follow a strain or a field, and directions in which it slides are pinned. That can leave one cell's modulus a fifth too high. The moduli are Voigt's averages, an upper bound. Neighbours are counted within 0.4 Å of the sum of their covalent radii but not across four-membered rings, and their means are over the atoms. The mean bond length averages each kind of bond's median. The formation energy is from the elements' crystals and molecules, whose runs had their own cutoff and k-meshes, with no correction. The electrons' responses are plain r²SCAN's. The spectrum is of independent electrons on a finer mesh, with the empty bands raised by HSE06's shift. Tauc's line is fitted where α is 100,000 to 400,000 per cm. The index is at 1550 nm, from that spectrum alone. The index leaves out the defects' absorption, below the Tauc gap or under 0.25 eV in r²SCAN. A nearly gapless cell's index can be a fifth from the others'.", "check_against_measurements": {"summary": "Against measurements on chalcogenide films and glasses, this method's mean error, and its root-mean-square error in a change, were: density 3% low and 4% (32 cases, and 1 with no value); Young's modulus 14% low and 20% (32 cases); index 7% high and 11% (18 cases); dielectric constant κ 4% high and 24% (8 cases, and 2 with no value); Tauc gap 22% low and 29% (27 cases). Over amorphous materials of all sorts, they were 1% high and 2% for 50 bond lengths, and 1% high and 13% for 53 coordination numbers. Between like materials the Tauc gap did no better than predicting no change. There were too few cases to judge dielectric constant κ. No formation energy or thermal conductivity was compared.", "properties": {"density": {"bar": "met", "least_change_taken_as_resolved": "10%"}, "Young's modulus": {"bar": "missed, with an error in a change of 20%, against a bar of 13% and 44% for predicting no change", "least_change_taken_as_resolved": "22%"}, "refractive index": {"bar": "missed, with an error in a change of 11%, against a bar of 3.5% and 22% for predicting no change", "least_change_taken_as_resolved": "13%"}, "mean bond length": {"bar": "missed, with an error in a change of 2.7% among films, against a bar of 2% and 22% for predicting no change", "least_change_taken_as_resolved": "4%"}, "mean coordination number": {"bar": "missed, with an error in a change of 13% (15% among films), against a bar of 10% and 69% for predicting no change", "least_change_taken_as_resolved": "17%"}}, "failed": {"Tauc gap, between like materials": "an error in a change of 29%, against a bar of 9% and 24% for predicting no change"}}, "atoms_in_the_cell": {"Ge": 7, "Si": 31, "Te": 62}, "density_g_per_cm3": 4.338, "youngs_modulus_gpa": 16.682, "mean_coordination": 2.76, "mean_bond_length_angstrom": 2.539, "formation_energy_ev_per_atom": 0.012, "bulk_modulus_gpa": 12.324, "shear_modulus_gpa": 6.545, "failures": [], "structure_from_the_learned_potential": {"cubic_cell_side_angstrom": 15.262, "positions_angstrom": {"Ge": [[12.127, 7.158, 11.469], [11.298, 13.132, 2.308], [4.001, 13.094, 1.693], [7.771, 13.349, 3.037], [13.299, 4.382, 2.679], [6.42, 8.807, 10.684], [12.747, 10.392, 4.478]], "Si": [[10.24, 11.139, 1.47], [0.463, 10.092, 6.39], [6.23, 5.212, 2.162], [0.578, 12.996, 12.612], [12.424, 9.908, 6.871], [2.192, 0.962, 3.807], [6.352, 2.956, 10.497], [2.745, 9.939, 13.629], [3.294, 10.511, 11.412], [9.699, 8.0, 8.828], [13.308, 8.315, 8.366], [6.444, 0.837, 11.664], [5.669, 5.03, 13.921], [4.55, 10.498, 14.986], [2.513, 0.824, 11.527], [4.371, 3.055, 14.042], [8.553, 14.467, 6.543], [8.617, 14.937, 11.394], [4.604, 7.007, 14.66], [3.059, 2.898, 2.67], [12.492, 5.918, 0.005], [12.756, 4.554, 13.402], [1.226, 1.357, 7.509], [9.924, 0.701, 9.686], [0.059, 1.692, 4.447], [0.351, 3.859, 5.316], [12.664, 11.888, 14.178], [6.876, 1.619, 7.556], [3.852, 9.186, 7.924], [6.529, 8.018, 6.584], [11.289, 2.034, 12.648]], "Te": [[14.121, 11.676, 7.566], [3.176, 3.25, 11.789], [5.582, 2.797, 2.605], [10.357, 4.396, 12.524], [1.404, 15.201, 13.606], [15.255, 9.951, 3.92], [3.938, 10.507, 2.183], [1.695, 14.202, 2.337], [4.941, 3.01, 8.36], [10.192, 11.481, 14.215], [11.325, 9.179, 2.642], [10.05, 10.216, 7.602], [10.762, 14.651, 7.697], [8.632, 2.858, 9.025], [14.488, 0.335, 6.371], [6.314, 8.828, 14.244], [7.934, 1.356, 5.282], [0.26, 7.703, 7.302], [4.895, 12.931, 14.464], [4.485, 14.721, 10.784], [3.293, 0.662, 6.101], [13.231, 13.638, 0.652], [9.544, 15.054, 2.238], [7.855, 6.423, 8.014], [5.459, 14.453, 3.334], [1.005, 11.507, 14.668], [7.654, 8.302, 4.361], [5.688, 11.383, 11.318], [13.861, 9.63, 14.478], [8.41, 12.31, 5.293], [13.361, 13.051, 12.053], [6.16, 1.275, 14.17], [7.718, 5.138, 0.126], [11.659, 6.38, 8.496], [12.422, 12.984, 4.618], [2.234, 7.469, 13.832], [6.267, 10.11, 8.069], [6.693, 14.484, 8.242], [13.39, 4.998, 5.173], [11.445, 7.997, 14.304], [7.733, 11.11, 1.748], [2.742, 11.138, 6.778], [9.139, 8.799, 11.131], [9.843, 0.225, 13.567], [14.352, 5.646, 11.876], [13.33, 2.21, 14.082], [13.422, 9.4, 10.587], [1.695, 12.227, 10.485], [4.152, 7.155, 6.452], [8.907, 12.546, 10.964], [2.301, 3.132, 0.236], [6.546, 5.29, 11.54], [4.312, 6.806, 1.897], [2.975, 8.355, 10.133], [2.088, 4.953, 3.844], [10.959, 4.854, 1.712], [0.972, 3.863, 7.742], [14.713, 6.005, 1.202], [7.506, 5.534, 4.304], [0.671, 0.536, 9.843], [13.887, 1.833, 2.407], [12.19, 1.466, 10.371]]}}, "structure_relaxed_by_dft": {"cubic_cell_side_angstrom": 15.264, "positions_angstrom": {"Ge": [[12.089, 7.114, 11.457], [11.296, 13.139, 2.305], [3.983, 13.13, 1.681], [7.754, 13.355, 2.995], [13.318, 4.406, 2.686], [6.466, 8.75, 10.585], [12.754, 10.389, 4.471]], "Si": [[10.24, 11.15, 1.446], [0.47, 10.14, 6.374], [6.229, 5.192, 2.204], [0.566, 12.988, 12.59], [12.424, 9.936, 6.86], [2.17, 0.967, 3.842], [6.431, 2.963, 10.495], [2.708, 9.908, 13.618], [3.301, 10.492, 11.418], [9.723, 8.042, 8.84], [13.286, 8.347, 8.347], [6.458, 0.858, 11.66], [5.652, 4.996, 13.976], [4.513, 10.482, 14.959], [2.519, 0.839, 11.536], [4.367, 3.024, 14.068], [8.569, 14.414, 6.531], [8.578, 14.902, 11.383], [4.612, 6.989, 14.674], [3.025, 2.879, 2.673], [12.479, 5.931, 15.257], [12.768, 4.553, 13.42], [1.222, 1.365, 7.531], [9.898, 0.667, 9.697], [0.039, 1.716, 4.476], [0.345, 3.875, 5.323], [12.636, 11.88, 14.152], [6.88, 1.613, 7.54], [3.876, 9.227, 7.925], [6.573, 8.069, 6.598], [11.262, 2.013, 12.657]], "Te": [[14.117, 11.696, 7.584], [3.159, 3.26, 11.82], [5.553, 2.777, 2.582], [10.36, 4.379, 12.524], [1.413, 15.175, 13.602], [0.038, 10.052, 3.899], [3.879, 10.555, 2.151], [1.669, 14.183, 2.427], [4.976, 3.052, 8.378], [10.141, 11.539, 14.182], [11.354, 9.194, 2.612], [10.077, 10.274, 7.636], [10.765, 14.602, 7.719], [8.653, 2.857, 8.987], [14.465, 0.364, 6.405], [6.315, 8.81, 14.267], [7.967, 1.305, 5.257], [0.249, 7.764, 7.291], [4.863, 12.912, 14.422], [4.496, 14.747, 10.794], [3.286, 0.656, 6.128], [13.206, 13.649, 0.61], [9.543, 15.083, 2.234], [7.801, 6.504, 8.149], [5.432, 14.394, 3.417], [0.981, 11.499, 14.654], [7.83, 8.237, 4.423], [5.702, 11.335, 11.32], [13.85, 9.631, 14.488], [8.455, 12.273, 5.222], [13.361, 13.064, 12.03], [6.251, 1.313, 14.159], [7.719, 5.094, 0.165], [11.646, 6.412, 8.396], [12.428, 12.991, 4.616], [2.241, 7.424, 13.842], [6.278, 10.175, 8.072], [6.708, 14.462, 8.241], [13.395, 5.035, 5.179], [11.433, 8.01, 14.239], [7.714, 11.116, 1.692], [2.761, 11.152, 6.731], [9.169, 8.847, 11.141], [9.839, 0.171, 13.536], [14.364, 5.672, 11.917], [13.29, 2.194, 14.119], [13.411, 9.352, 10.608], [1.704, 12.205, 10.476], [4.205, 7.207, 6.432], [8.912, 12.501, 11.001], [2.272, 3.052, 0.239], [6.539, 5.267, 11.602], [4.329, 6.793, 1.914], [3.007, 8.331, 10.111], [2.054, 4.957, 3.813], [10.969, 4.87, 1.735], [0.97, 3.87, 7.758], [14.699, 6.051, 1.198], [7.5, 5.491, 4.355], [0.67, 0.543, 9.857], [13.935, 1.852, 2.397], [12.16, 1.46, 10.367]]}}, "run_times": ["melt and quench on a learned NEP in LAMMPS, and an anneal on PET-MAD-S 1.6, 6 runs (100 atoms): 984 to 1,171 s each on 4 vCPUs (AMD EPYC).", "r²SCAN+rVV10 relaxation in VASP, 6 runs (100 atoms): 375 to 989 s each on 16 vCPUs (AMD EPYC, Intel Xeon).", "r²SCAN response to a field in VASP, with no result, 2 runs: 67 to 7,918 s each on 16 vCPUs (AMD EPYC, Intel Xeon).", "r²SCAN+rVV10 elastic constants in VASP, 6 runs (100 atoms): 834 to 1,658 s each on 16 vCPUs (AMD EPYC, Intel Xeon).", "HSE06 levels in VASP, 4 runs (100 atoms): 162 to 227 s each on 16 vCPUs (AMD EPYC, Intel Xeon).", "r²SCAN optical spectrum in VASP, 4 runs (100 atoms): 498 to 1,060 s each on 16 vCPUs (AMD EPYC, Intel Xeon).", "r²SCAN response to a field in VASP, 2 runs (100 atoms): 1,596 to 1,612 s each on 16 vCPUs (Intel Xeon).", "r²SCAN+rVV10 force constants in VASP, 2 runs (100 atoms): 617 to 835 s each on 16 vCPUs (AMD EPYC)."]}